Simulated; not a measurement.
{"formula": "V2C", "space_group": "Pbcn", "property": "sound speeds, the Debye temperature, and rough estimates of the thermal conductivity", "method": {"name": "Christoffel's equation for sound, starting from the crystal as relaxed in SCAN", "program": "VASP 6.6.1", "run_in": "SCAN", "by_quantity": ["Debye temperature, longitudinal speed of sound, transverse speed of sound: SCAN, from the elastic constants"], "in_general": "The elastic constants, from strained cells in the ground state's own method, give the speeds and the Debye temperature. Cahill's model gives the conductivity of a glass, and Slack's formula a rough one for the crystal, with no scattering calculated and the anharmonicity guessed from Poisson's ratio. In our test on 51 measured crystals, with r²SCAN's elastic constants, Slack's was typically off by a factor of 2.6, either way. The ground state's own program gives the stresses. Our own scripts fit the elastic constants to them, and apply the published formulas."}, "structure": {"cell": {"a": 4.495, "b": 5.728, "c": 4.991}, "sites": [["V", "8d", 0.2424, 0.1166, 0.0755], ["C", "4c", 0, 0.3741, 0.25]], "relaxed_in": "SCAN", "starting_structure": "a measured one from the Crystallography Open Database"}, "values": {"longitudinal_sound_speed_of_a_polycrystal_in_km/s": 8.61, "shear_sound_speed_of_a_polycrystal_in_km/s": 4.65, "Debye_mean_of_the_sound_speeds_in_km/s": 5.19, "highest_sound_speed_in_any_direction_in_km/s": 8.82, "lowest_sound_speed_in_any_direction_in_km/s": 4.15, "acoustic_impedance_of_a_polycrystal_in_MRayl": 50.7, "Debye_temperature_from_the_elastic_constants_in_K": 701, "least_lattice_thermal_conductivity_at_300_K_by_Cahill's_model_in_W/(m_K)": 1.48, "lattice_thermal_conductivity_at_300_K_by_Slack's_formula_in_W/(m_K)": null}, "notes_on_the_results": {"notes": ["Sound, from the elastic constants by VASP's SCAN: in a polycrystal 8.61 km/s lengthwise and 4.65 in shear, from a bulk modulus of 266 GPa, a shear modulus of 127 GPa and a density of 5.89 g/cm³. Its acoustic impedance is 50.7 MRayl.", "The three waves' speeds in km/s are 8.67, 4.94 and 4.75 along a; 8.25, 4.94 and 4.64 along b; 8.70, 4.75 and 4.64 along c. Over all directions they range from 4.15 to 8.82.", "Debye temperature: 701 K, from a mean speed of 5.19 km/s, which is over the single crystal's directions and weights the slowest waves most.", "Cahill's model gives 1.48 W/(m K) at 300 K for the conductivity that its lattice would have as a glass, which is roughly the least that it could have.", "In SCAN it is a metal, whose electrons carry and scatter heat, so Slack's estimate is left out."]}, "run_times": {"this_calculation": ["The learned potential PET-OMat, finite-difference Hessian to precondition DFT's relaxation, 6 runs (12 atoms): 10 to 11 s each on 4 vCPUs (AMD EPYC), summing to 62 s.", "VASP, SCAN relaxation in a fixed cell for the elastic constants, 6 runs (12 atoms, 1,560 k-points): from 33 min to 52 min (both of those: 3 steps) on 32 vCPUs, summing to 3.9 h.", "Together these used 126 vCPU-hours."]}}